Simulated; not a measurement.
{"material": "amorphous Ta₇₇Sc₁₆Hf₇ oxide", "family": "amorphous high-κ oxides", "design": {"base": "Ta", "second": "Sc", "second_percent": 16, "third": "Hf", "third_percent": 7, "fourth": null, "fourth_percent": 0, "nitrogen": 0}, "nominal_atomic_percent": {"Hf": 2.12, "O": 69.74, "Sc": 4.84, "Ta": 23.3}, "method": "The learned potential PET-MAD-S 1.6 cooled 6 melts of about 99 atoms (starting temperature 3900 to 4400 K) at 87 to 97 K/ps, with its pressure corrected to DFT's, to 45% of their starting temperature, and then to 300 K in a few ps. r²SCAN+rVV10 then relaxed each glass's atoms and volume at 0 K. Springs kept the hot anions from pairing. So fast a quench leaves more disorder than a real glass has, and the composition may really crystallise or unmix. VASP then calculated the cells in r²SCAN+rVV10 at one k-point, without spin. A cell counts as relaxed if no force is over 0.15 eV/Å. A learned potential proposes how the ions follow a strain or a field, and directions in which it slides are pinned. That can leave one cell's modulus a fifth too high. The moduli are Voigt's averages, an upper bound. Neighbours are counted within 1.32 times the cation's usual distance to its three nearest anions, and their means are over the cations. The mean bond length averages each kind of bond's median. The formation energy is from the elements' crystals and molecules, whose runs had their own cutoff and k-meshes, with no correction. The electrons' responses are plain r²SCAN's. The spectrum is of independent electrons on a finer mesh, with the empty bands raised by HSE06's shift. Tauc's line is fitted where α is 30,000 to 200,000 per cm, and no gap is given where it ends well below the cells' lowest transitions. The index is at 633 nm, from ε∞ in a finite field, with that spectrum's dispersion.", "check_against_measurements": {"summary": "Against measurements on dense films and bulk glasses of oxides and oxynitrides, this method's mean error, and its root-mean-square error in a change, were: density 1% low and 5% (45 cases); Young's modulus 18% low and 21% (29 cases); index 1% high and 3% (34 cases); dielectric constant κ 3% low and 37% (76 cases); Tauc gap 13% low and 23% (31 cases, and 1 with no value). Over amorphous materials of all sorts, they were 1% high and 2% for 50 bond lengths, and 1% high and 13% for 53 coordination numbers. No formation energy or thermal conductivity was compared.", "properties": {"density": {"bar": "met", "least_change_taken_as_resolved": "12%"}, "Young's modulus": {"bar": "missed, with an error in a change of 21% (23% among films), against a bar of 11% and 64% for predicting no change", "least_change_taken_as_resolved": "26%"}, "refractive index": {"bar": "missed, with an error in a change of 4.1% among films, against a bar of 3.5% and 19% for predicting no change", "least_change_taken_as_resolved": "7%"}, "dielectric constant κ": {"bar": "missed, with an error in a change of 37% (45% among films), against a bar of 15% and 90% for predicting no change", "least_change_taken_as_resolved": "57%"}, "Tauc gap": {"bar": "missed, with an error in a change of 23%, against a bar of 9% and 39% for predicting no change", "least_change_taken_as_resolved": "26%"}, "mean bond length": {"bar": "missed, with an error in a change of 2.7% among films, against a bar of 2% and 22% for predicting no change", "least_change_taken_as_resolved": "4%"}, "mean coordination number": {"bar": "missed, with an error in a change of 13% (15% among films), against a bar of 10% and 69% for predicting no change", "least_change_taken_as_resolved": "17%"}}}, "density_g_per_cm3": {"mean": 7.455, "standard_error": 0.1, "cells": 6}, "youngs_modulus_gpa": {"mean": 108.908, "standard_error": 8.75, "cells": 6}, "refractive_index": {"mean": 2.118, "standard_error": 0.018, "cells": 4}, "static_dielectric_constant": {"mean": 20.225, "standard_error": 1.33, "cells": 4}, "tauc_gap_ev": {"mean": 4.737, "standard_error": 0.012, "cells": 4}, "mean_coordination": {"mean": 5.844, "standard_error": 0.064, "cells": 6}, "mean_bond_length_angstrom": {"mean": 2.001, "standard_error": 0.002, "cells": 6}, "formation_energy_ev_per_atom": {"mean": -3.179, "standard_error": 0.003, "cells": 6}, "reuss_lower_bound_on_youngs_modulus_gpa": 88.331, "neighbours": {"Hf": {"O": {"number": 6.5, "median_distance_angstrom": 2.13}}, "O": {"Hf": {"number": 0.188, "median_distance_angstrom": 2.13}, "Sc": {"number": 0.429, "median_distance_angstrom": 2.111}, "Ta": {"number": 1.918, "median_distance_angstrom": 1.964}}, "Sc": {"O": {"number": 6.138, "median_distance_angstrom": 2.111}}, "Ta": {"O": {"number": 5.727, "median_distance_angstrom": 1.964}}}, "spectrum": {"note": "Near and below the gap it includes the defect states that so fast a quench leaves.", "photon_energy_ev": [3.7, 4.2, 4.7, 5.2, 5.7, 6.2, 6.7, 7.2, 7.7], "epsilon_2": [0.0, 0.0, 0.021, 0.665, 2.522, 4.288, 5.413, 5.674, 5.396]}, "notes_on_the_results": {"remarks": ["HSE06's highest filled and lowest empty levels at Γ, which may be a defect's, lie 4.80, 4.76, 4.74, 4.81 eV apart in the cells. It puts the six levels on each side of the gap 1.07 eV further apart, on average, than r²SCAN does.", "Tauc's line is fitted to the cells' mean r²SCAN spectrum of independent electrons, raised by that much, where α is 30,000 to 200,000 cm⁻¹. α first reaches 10,000 cm⁻¹ at 4.90 eV and 100,000 cm⁻¹ at 5.35 eV.", "The cells' own indices are 2.100, 2.107, 2.092, 2.171, and those cells' mean density is 7.381 g/cm³."]}, "run_times": ["melt and quench on the learned potential PET-MAD-S 1.6 (with VASP's single points, to correct its pressure), 6 runs (99 to 100 atoms): 3,561 to 4,285 s each on 4 vCPUs (Intel Xeon).", "r²SCAN+rVV10 relaxation in VASP, 6 runs (99 to 100 atoms): 727 to 2,853 s each on 16 vCPUs (AMD EPYC, Intel Xeon).", "r²SCAN response to a field in VASP, 4 runs (99 atoms): 1,836 to 2,640 s each on 16 vCPUs (AMD EPYC, Intel Xeon).", "r²SCAN+rVV10 force constants in VASP, 4 runs (99 atoms): 722 to 962 s each on 16 vCPUs (AMD EPYC).", "r²SCAN+rVV10 elastic constants in VASP, 6 runs (99 to 100 atoms): 1,119 to 1,701 s each on 16 vCPUs (AMD EPYC, Intel Xeon).", "HSE06 levels in VASP, 4 runs (99 atoms): 286 to 364 s each on 16 vCPUs (AMD EPYC, Intel Xeon).", "r²SCAN optical spectrum in VASP, 4 runs (99 atoms): 674 to 930 s each on 16 vCPUs (Intel Xeon).", "r²SCAN response to a field in VASP (again, by damped steps, as the Born charges had missed their sum rule) (99 atoms): 2,660 s on 16 vCPUs (Intel Xeon)."]}